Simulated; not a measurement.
{"material": "amorphous SiO₂/largely crystalline HfO₂ with an oxide layer of 75% Ge and 25% Ba", "family": "dipole layers between amorphous silica and largely crystalline hafnia", "design": {"dopant": "Ba", "codopant": "Ge", "share": 75}, "added_cations_1e14_per_cm2": {"Ba": 1.81, "Ge": 5.44}, "method": "Learned potentials made this structure. NEP89 quenched the two films, and PET-MAD relaxed them, and then, with every mass set to 25 u, melted the middle of the stack at 5000 K, held it at 3200 K for 4.5 ps, cooled it to 1400 K in 9 ps and then to 100 K, and relaxed it. r²SCAN at 500 eV (PAW, Γ point, dipole correction) then relaxed it for up to 12 steps, towards 0.12 eV/Å. Atoms tagged 0 stayed where the potentials put them, and those tagged 2 moved as one body. The undoped stacks' and crystalline oxides' values were calculated beforehand in the DFT code, with the same PAW files. A threshold shift is the vacuum step of a blank, which is the same stack with a layer of HfO₂, less this stack's.", "check_against_measurements": "This method missed its check: for six elements, differences between mean shifts were 0.32 V off, where 0.25 was allowed and predicting no change gives 0.44. That supports a large change's direction, and not its size. The other quantities are unchecked. No measured shift was compared for Ba. No measured shift was compared for Ge.", "limits": "There is no silicon channel, gate metal or fixed charge, and the layer was put at the interface by hand. The potentials have no explicit long-range electrostatics. PET-MAD's energies favour large dipoles more than r²SCAN's do, so it probably exaggerates differences between layers. The slab's free faces can set its gap. The melt's height is fixed by an assumed volume for each oxide, which the added thickness mostly repeats.", "note": "This is one small glass. Its step scatters from glass to glass by 0.6 to 1.2 V, depending on the layer, so only the mean of many is a prediction. A state's shares are as the DFT code divides it among the atoms, and another division would give other shares.", "zero_of_the_shifts": "The blank only adds HfO₂ to HfO₂, which should shift nothing, yet its vacuum step lies 0.26 ± 0.05 V from that of the stack with no layer, for an unknown cause. So the zero of these shifts is unsure by about that much, and those from the blank were mostly more negative than the measured ones.", "threshold_shift_of_all_cells_V": {"mean": -0.513, "standard_error": 0.077, "cells": 126, "mean_from_the_stack_with_no_layer": -0.243}, "r2SCAN": {"vacuum_step_hafnia_less_silica_eV": 0.631, "slab_gap_eV": 3.068, "highest_filled_state_shares": {"O": 0.94, "Si": 0.0, "Hf": 0.06, "Ba": 0.0, "Ge": 0.0}, "lowest_empty_state_shares": {"O": 0.66, "Si": 0.29, "Hf": 0.01, "Ba": 0.02, "Ge": 0.03}, "threshold_shift_V": -1.515, "largest_force_left_eV_per_angstrom": 0.107, "dopants": {"Ba": {"effective_coordination_number": 5.42, "oxygen_bond_angstrom": 2.693, "share_of_its_oxygens_on_Si": 0.75, "share_of_its_oxygens_on_Hf": 0.42}, "Ge": {"effective_coordination_number": 4.1, "oxygen_bond_angstrom": 1.774, "share_of_its_oxygens_on_Si": 0.13, "share_of_its_oxygens_on_Hf": 0.83}}, "Si_O_Si_bridges": 43, "oxygens_on_one_Si": 9, "O_O_bonds": 0}, "structure_from_the_learned_potentials": {"cell_angstrom": [10.5, 10.5, 29.0], "elements": "O Si O O O O Si O O O Si O O Si O O Si Si Si O O Si O O O Si Si O Si O O O Si O O Si Si O O Si O Si O Si O O O O Si Si O O Si O O Si O O Si O O O O O O O Si O O O Si O O O Hf O O O O O Hf O O Hf O O Hf O O O Hf O O O Hf O O O Hf O Hf O O O O O O O O O O O Hf O O Hf Hf Hf O O Hf O O Hf Hf Hf Hf Hf Hf Hf O O O Hf Hf Hf O O O O O O Hf O O Ba O O O O O O Ge O O O Ge Ba O Ge O Ge Ge O O Ge", "tags": "0100100010110011011101001011001101001001100010000001001000010111011011111122122211121122122121122121112221121222221121222221212221111111211112121111111111111111111111", "positions_angstrom": [[7.891, 5.193, 6.263], [9.334, 1.798, 10.316], [6.822, 0.282, 7.992], [1.609, 0.13, 7.943], [1.914, 1.576, 10.238], [0.536, 1.276, 5.821], [8.693, 3.921, 6.927], [8.406, 7.182, 7.964], [3.217, 9.051, 12.07], [0.491, 7.145, 7.856], [8.99, 4.631, 10.032], [7.812, 1.794, 9.797], [2.058, 3.404, 5.313], [9.74, 7.282, 8.903], [9.761, 6.073, 10.032], [7.126, 8.988, 9.846], [4.563, 2.6, 8.201], [1.907, 9.101, 13.103], [6.056, 4.564, 15.178], [7.536, 4.801, 10.661], [5.439, 8.671, 7.696], [9.804, 9.411, 11.256], [3.94, 5.146, 5.174], [1.858, 6.798, 5.583], [1.884, 7.751, 14.021], [4.308, 0.776, 5.873], [6.154, 5.611, 10.862], [0.612, 9.123, 12.13], [6.03, 9.64, 8.846], [7.02, 7.79, 5.79], [7.509, 4.026, 14.621], [4.174, 0.94, 11.67], [7.302, 1.797, 8.259], [9.895, 8.664, 9.798], [4.41, 7.724, 5.428], [0.564, 7.515, 6.26], [7.025, 8.562, 11.406], [9.622, 7.086, 5.632], [4.414, 2.258, 5.124], [3.281, 2.112, 11.008], [9.583, 0.532, 11.289], [1.221, 1.483, 8.745], [6.127, 2.892, 8.299], [3.434, 6.524, 5.91], [4.679, 3.997, 14.454], [3.928, 3.719, 7.247], [5.436, 10.142, 5.515], [4.317, 1.161, 7.464], [8.194, 6.815, 6.383], [3.628, 3.622, 5.658], [8.135, 2.38, 6.975], [8.328, 6.137, 18.564], [0.884, 2.815, 6.242], [3.536, 6.479, 7.52], [10.141, 1.449, 8.967], [1.424, 10.497, 6.321], [8.848, 4.271, 8.487], [2.868, 0.084, 5.585], [5.616, 8.594, 6.079], [9.687, 3.334, 10.79], [0.703, 9.109, 6.002], [6.676, 7.01, 11.576], [3.079, 2.963, 12.393], [4.715, 9.819, 9.814], [10.112, 3.799, 6.153], [4.023, 2.78, 9.72], [3.924, 6.238, 9.042], [1.507, 2.741, 7.758], [5.483, 6.017, 9.355], [5.857, 9.424, 12.127], [4.458, 9.89, 11.437], [2.892, 6.293, 10.172], [4.595, 4.435, 18.759], [3.293, 10.26, 17.009], [10.092, 0.679, 22.347], [8.344, 10.063, 22.06], [7.362, 8.363, 15.502], [6.592, 9.741, 23.871], [8.343, 7.339, 21.868], [8.34, 2.09, 21.86], [0.676, 2.118, 15.949], [4.319, 1.172, 14.898], [10.274, 3.365, 19.5], [4.841, 8.593, 23.449], [9.383, 1.241, 15.526], [10.046, 3.639, 16.343], [1.341, 8.595, 23.452], [1.341, 4.816, 22.062], [6.214, 3.988, 16.691], [4.841, 10.064, 22.057], [8.341, 3.34, 23.446], [6.658, 3.512, 19.911], [8.342, 4.814, 22.06], [8.263, 3.711, 18.079], [10.08, 4.946, 18.206], [3.093, 2.048, 23.816], [3.096, 7.299, 23.825], [9.892, 6.312, 16.462], [6.592, 5.928, 22.351], [9.909, 0.988, 20.292], [8.178, 10.164, 16.416], [6.696, 8.788, 19.873], [4.839, 4.816, 22.061], [6.588, 7.3, 23.819], [6.591, 2.048, 23.814], [3.379, 0.867, 20.059], [1.395, 1.777, 17.678], [4.838, 7.34, 21.865], [3.033, 6.233, 20.163], [4.839, 2.09, 21.86], [10.088, 2.047, 23.819], [1.341, 10.065, 22.059], [3.091, 0.679, 22.345], [1.338, 7.342, 21.87], [3.41, 8.636, 19.375], [8.259, 2.096, 19.659], [8.343, 8.592, 23.451], [8.088, 2.781, 16.268], [3.09, 9.741, 23.872], [1.338, 2.092, 21.862], [4.84, 3.34, 23.446], [10.093, 9.739, 23.875], [10.089, 7.297, 23.828], [1.229, 7.983, 19.825], [10.091, 5.93, 22.354], [1.111, 1.875, 19.67], [1.34, 3.343, 23.448], [6.593, 0.677, 22.344], [3.09, 5.931, 22.353], [8.416, 7.782, 19.767], [10.043, 8.734, 20.355], [2.784, 3.243, 19.963], [6.546, 1.08, 20.237], [6.631, 4.976, 18.527], [5.168, 7.657, 19.755], [4.915, 2.428, 19.728], [6.591, 4.489, 23.874], [6.448, 6.161, 20.263], [2.022, 10.192, 14.303], [9.969, 9.141, 15.619], [0.006, 6.321, 19.766], [10.091, 4.488, 23.876], [2.409, 8.806, 15.817], [3.089, 4.489, 23.876], [6.812, 1.2, 15.729], [3.164, 5.759, 12.802], [2.064, 2.936, 14.791], [4.893, 1.673, 17.881], [6.043, 6.185, 15.139], [1.649, 4.979, 17.967], [8.506, 8.77, 12.053], [1.299, 8.064, 17.457], [2.903, 4.786, 19.133], [5.93, 9.677, 16.937], [1.326, 10.121, 19.192], [5.673, 6.976, 17.816], [2.997, 10.235, 18.749], [8.593, 6.583, 14.174], [8.258, 1.144, 17.861], [3.63, 2.594, 14.161], [5.132, 4.895, 11.77], [10.084, 7.969, 16.895], [5.819, 7.828, 16.224], [4.158, 8.02, 15.617], [8.859, 8.767, 17.921], [5.191, 0.741, 16.441]]}, "structure_after_r2SCAN": {"cell_angstrom": [10.5, 10.5, 29.0], "elements": "O Si O O O O Si O O O Si O O Si O O Si Si Si O O Si O O O Si Si O Si O O O Si O O Si Si O O Si O Si O Si O O O O Si Si O O Si O O Si O O Si O O O O O O O Si O O O Si O O O Hf O O O O O Hf O O Hf O O Hf O O O Hf O O O Hf O O O Hf O Hf O O O O O O O O O O O Hf O O Hf Hf Hf O O Hf O O Hf Hf Hf Hf Hf Hf Hf O O O Hf Hf Hf O O O O O O Hf O O Ba O O O O O O Ge O O O Ge Ba O Ge O Ge Ge O O Ge", "tags": "0100100010110011011101001011001101001001100010000001001000010111011011111122122211121122122121122121112221121222221121222221212221111111211112121111111111111111111111", "positions_angstrom": [[7.891, 5.193, 6.263], [9.321, 1.832, 10.311], [6.822, 0.282, 7.992], [1.609, 0.13, 7.943], [1.896, 1.543, 10.214], [0.536, 1.276, 5.821], [8.693, 3.921, 6.927], [8.406, 7.182, 7.964], [3.212, 9.068, 11.983], [0.491, 7.145, 7.856], [9.0, 4.652, 10.027], [7.806, 1.844, 9.786], [2.058, 3.404, 5.313], [9.74, 7.282, 8.903], [9.798, 6.081, 10.028], [7.098, 8.961, 9.835], [4.563, 2.6, 8.201], [1.804, 9.127, 12.881], [5.802, 4.56, 14.844], [7.562, 4.871, 10.66], [5.439, 8.671, 7.696], [9.725, 9.441, 11.15], [3.94, 5.146, 5.174], [1.858, 6.798, 5.583], [1.634, 7.776, 13.756], [4.308, 0.776, 5.873], [6.132, 5.606, 10.834], [0.647, 9.183, 11.781], [6.03, 9.64, 8.846], [7.02, 7.79, 5.79], [7.214, 4.001, 14.246], [4.145, 0.993, 11.64], [7.302, 1.797, 8.259], [9.784, 8.712, 9.683], [4.41, 7.724, 5.428], [0.564, 7.515, 6.26], [6.98, 8.571, 11.404], [9.622, 7.086, 5.632], [4.414, 2.258, 5.124], [3.24, 2.135, 10.955], [9.49, 0.552, 11.266], [1.221, 1.483, 8.745], [6.127, 2.892, 8.299], [3.434, 6.524, 5.91], [4.373, 3.989, 14.287], [3.928, 3.719, 7.247], [5.436, 10.142, 5.515], [4.317, 1.161, 7.464], [8.194, 6.815, 6.383], [3.628, 3.622, 5.658], [8.135, 2.38, 6.975], [8.01, 6.168, 18.087], [0.884, 2.815, 6.242], [3.536, 6.479, 7.52], [10.135, 1.478, 8.962], [1.424, 10.497, 6.321], [8.848, 4.271, 8.487], [2.868, 0.084, 5.585], [5.616, 8.594, 6.079], [9.691, 3.362, 10.793], [0.703, 9.109, 6.002], [6.575, 7.03, 11.563], [2.928, 3.046, 12.232], [4.72, 9.882, 9.788], [10.112, 3.799, 6.153], [3.981, 2.797, 9.678], [3.932, 6.279, 9.049], [1.507, 2.741, 7.758], [5.493, 6.022, 9.317], [5.844, 9.481, 12.102], [4.444, 9.944, 11.412], [2.918, 6.42, 10.185], [4.285, 4.495, 18.344], [3.049, 10.257, 16.691], [9.758, 0.731, 21.943], [8.01, 10.115, 21.656], [7.089, 8.328, 15.081], [6.258, 9.793, 23.467], [8.009, 7.391, 21.464], [8.005, 2.142, 21.456], [0.337, 2.112, 15.577], [4.012, 1.159, 14.595], [10.029, 3.453, 19.121], [4.507, 8.646, 23.045], [9.064, 1.23, 15.114], [9.708, 3.638, 15.962], [1.006, 8.647, 23.048], [1.006, 4.869, 21.658], [5.986, 4.012, 16.35], [4.507, 10.116, 21.653], [8.006, 3.392, 23.042], [6.321, 3.554, 19.56], [8.008, 4.866, 21.656], [7.973, 3.697, 17.76], [9.776, 4.979, 17.818], [2.758, 2.1, 23.412], [2.762, 7.351, 23.421], [9.678, 6.34, 16.074], [6.257, 5.98, 21.947], [9.582, 1.057, 19.882], [7.89, 10.153, 15.993], [6.366, 8.825, 19.437], [4.505, 4.868, 21.657], [6.254, 7.352, 23.415], [6.256, 2.1, 23.41], [3.048, 0.929, 19.676], [1.069, 1.778, 17.284], [4.503, 7.393, 21.461], [2.701, 6.264, 19.762], [4.505, 2.142, 21.456], [9.753, 2.099, 23.415], [1.006, 10.117, 21.655], [2.756, 0.731, 21.941], [1.004, 7.395, 21.466], [3.092, 8.685, 19.042], [7.903, 2.099, 19.281], [8.008, 8.645, 23.047], [7.78, 2.752, 15.952], [2.756, 9.793, 23.468], [1.003, 2.144, 21.458], [4.506, 3.392, 23.042], [9.759, 9.792, 23.471], [9.754, 7.35, 23.424], [0.872, 8.052, 19.469], [9.756, 5.982, 21.95], [0.788, 1.939, 19.285], [1.005, 3.395, 23.044], [6.259, 0.729, 21.94], [2.756, 5.983, 21.949], [8.076, 7.79, 19.36], [9.676, 8.785, 19.949], [2.468, 3.298, 19.533], [6.208, 1.113, 19.821], [6.337, 4.994, 18.171], [4.847, 7.692, 19.357], [4.577, 2.496, 19.343], [6.256, 4.541, 23.47], [6.172, 6.228, 19.859], [1.799, 10.229, 14.06], [9.714, 9.167, 15.23], [-0.356, 6.383, 19.364], [9.756, 4.54, 23.472], [2.154, 8.82, 15.558], [2.755, 4.541, 23.472], [6.51, 1.195, 15.325], [3.262, 5.948, 12.878], [1.745, 2.99, 14.505], [4.628, 1.732, 17.493], [5.729, 6.174, 14.734], [1.343, 5.05, 17.532], [8.487, 8.752, 11.99], [1.004, 8.096, 17.122], [2.586, 4.844, 18.704], [5.667, 9.661, 16.534], [0.991, 10.154, 18.811], [5.355, 6.986, 17.414], [2.668, 10.269, 18.414], [8.38, 6.409, 13.905], [7.939, 1.144, 17.453], [3.33, 2.616, 13.972], [5.117, 4.828, 11.689], [9.808, 8.001, 16.514], [5.549, 7.828, 15.836], [3.882, 8.0, 15.215], [8.552, 8.772, 17.507], [4.926, 0.739, 16.106]]}, "run_times": ["melt and quench of 2 cells with the learned potential PET-MAD, 64 runs (166 atoms): 2,185 to 6,612 s each on 4 vCPUs (AMD EPYC, Intel Xeon).", "r²SCAN relaxation, 128 runs (166 atoms): 106 to 1,053 s each on 16 vCPUs (AMD EPYC, Intel Xeon).", "HSE06 single point, 4 runs (166 atoms): 388 to 528 s each on 16 vCPUs (AMD EPYC)."]}